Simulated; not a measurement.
{"formula": "PdPtAuB", "space_group": "R3m", "property": "orbital make-up of the electronic states", "method": {"name": "r²SCAN, with Löwdin's projections of the states", "program": "our DFT code", "known_error": "In our tests on 61 crystals, our DFT code and VASP agreed within 0.05 eV on a centre and 1 point on a share nine times in ten, but another choice of orbitals often changes a share by 10 to 60% of itself, and typically moves a centre by 0.1 eV, or by 0.3 for an early metal's d and 0.7 for a metal's p."}, "notes": ["Our DFT code projects the states on free atoms' orbitals, made orthogonal by Löwdin's method, and our own script averages over energy, so counts and shares are approximate.", "A shell's centre is the mean energy of the middle 80% of its filled states, over all its element's atoms, and its marks are the means around their 10% and 90% points. Its count includes its share of the bonds, so a formally empty shell has one too.", "Energies are from the Fermi level, and states are counted down to −12 eV, or −17 for B 2p. A shell may have gaps between its marks, so its centre is a mean and needn't be a level. Weight in a distant band can pull a mark far out, and the centre too.", "Densities of states are of both spins, and are converged to about 5%, except beside narrow peaks and in dips. Those at the Fermi level are averaged over about 0.1 eV, so beside a steep edge they take in its tail.", "The rest of the states lies in shells that aren't named, such as most elements' outer s, or in no orbital, as between the atoms. Most metals' empty p shells aren't projected on, so their neighbours' counts and shares take in part of that weight.", "These states are calculated without spin–orbit coupling, which would split Au 5d and Pt 5d."], "values": {"filled_shells": {"Pd 4d": {"electrons_per_atom": 9.2, "centre_eV": -3.39, "lower_mark_eV": -6.0, "upper_mark_eV": -1.5}, "Pt 5d": {"electrons_per_atom": 8.8, "centre_eV": -4.09, "lower_mark_eV": -7.0, "upper_mark_eV": -1.7}, "Au 5d": {"electrons_per_atom": 9.8, "centre_eV": -3.8, "lower_mark_eV": -5.5, "upper_mark_eV": -1.9}, "B 2p": {"electrons_per_atom": 2.4, "centre_eV": -5.35, "lower_mark_eV": -7.3, "upper_mark_eV": -1.3}}, "states_at_the_fermi_level_per_eV_per_atom": 0.24, "mean_states_per_eV_per_atom_in_ranges_from_the_fermi_level": {"−1.5 to 0 eV": 0.42, "−0.3 to 0 eV": 0.28, "0 to 0.3 eV": 0.18, "0 to 1.5 eV": 0.26}, "shares_at_the_fermi_level_percent": {"B 2p": 25, "Pd 4d": 22, "Pt 5d": 13, "Au 5d": 9, "the rest": 30}, "states_at_the_fermi_level_per_eV_per_atom_of_its_element": {"Pd 4d": 0.22, "Pt 5d": 0.13, "Au 5d": 0.088, "B 2p": 0.24}}, "structure": {"cell": {"a": 3.222, "c": 19.247}, "sites": [["Pd", "3a", 0, 0, 0], ["Pt", "3a", 0, 0, 0.2212], ["Au", "3a", 0, 0, 0.7765], ["B", "3a", 0, 0, 0.6042]], "relaxed_in": "r²SCAN", "starting_structure": "a calculated one from the Alexandria database"}, "ground_state": {"method": "r²SCAN", "program": "our DFT code", "energy_above_hull_meV_per_atom": 71, "magnetic_order": "none"}, "notes_on_the_results": {"notes": ["Within 1.5 eV of the Fermi level the density of states, per eV and atom and averaged over about 0.1 eV, is highest (0.76) at the lower end of that range. Within 1.5 eV of the Fermi level it is lowest (0.16) at +0.25 eV."]}, "run_times": {"this_property": ["Our DFT code, r²SCAN single point with density of states (4 atoms, 13×13×13 k-mesh, 24×24×24 k-mesh for the density of states): 14 s on 16 vCPUs (AMD EPYC)."]}}